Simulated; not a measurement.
{"formula": "Fe15Co", "space_group": "Pm-3m", "property": "magnetic ground state among collinear orders", "method": {"name": "r²SCAN", "program": "dft", "known_error": "On metals of V to Ni other than oxides and halides in our tests, it told rightly whether a magnet has a net moment or is an antiferromagnet in 82 of 96, made strong magnets' net moments 14% too large on average, and gave moments to 13 of 22 that have no magnetic order. Its competing phases and elements may have used one too. Put on one zero, their energies agreed within 0.13 meV per atom in nine of ten, but about one magnetic run in fifty ended in another state."}, "notes": ["The moments are spins alone, and a site's is that within a sphere whose radius is about 0.4 of its atom's shortest bond.", "A label such as Fe1 counts that element's sites, in the structure's order.", "Moments that are too large can reverse the polarisation's sign, as they do in iron.", "r²SCAN puts the magnetic metals Cr, Fe and Co too low in energy beside many of their compounds, so one that has been made can seem unstable, most of all where that element is among its competing phases.", "In our tests r²SCAN made most magnetic metals' net moments too large, a few by over half. A weak moment can be several times too large, and even a large one may not be real."], "caution": "Some of these results are doubtful; see the notes after them.", "structure": {"cell": {"a": 5.709}, "sites": [["Fe", "1a", 0, 0, 0], ["Fe", "3c", 0, 0.5, 0.5], ["Fe", "3d", 0.5, 0, 0], ["Fe", "8g", 0.252, 0.252, 0.252], ["Co", "1b", 0.5, 0.5, 0.5]], "relaxed_in": "r²SCAN", "starting_structure": "a calculated one from the Materials Project"}, "values": {"magnetic_order": "ferromagnetic", "kind_of_order_is_decided_in_this_method": true, "net_moment_μB_per_formula_unit": 41.19, "magnetisation_T": 2.58, "site_moments_μB": {"Fe1": 2.81, "Fe2": 2.71, "Fe3": 2.79, "Fe4": 2.8, "Co": 1.92}, "spin_polarisation_at_fermi_level_percent": -65, "list_of_orders": [{"order": "parallel spins", "energy_meV_per_magnetic_atom": 0}, {"order": "parallel spins on Fe2, Fe3, Fe4 and Co with Fe1 opposed", "energy_meV_per_magnetic_atom": 72}, {"order": "spins opposed in 1/4 of the Co–Fe4 pairs at 2.45 Å, 1/4 of the Fe2–Fe4 pairs at 2.47 Å, 1/4 of the Fe3–Fe4 pairs at 2.48 Å and 1/4 of the Fe1–Fe4 pairs at 2.49 Å", "energy_meV_per_magnetic_atom": 176}, {"order": "spins opposed in all of the Co–Fe4 pairs at 2.45 Å, none of the Fe2–Fe4 pairs at 2.47 Å, none of the Fe3–Fe4 pairs at 2.48 Å and all of the Fe1–Fe4 pairs at 2.49 Å", "energy_meV_per_magnetic_atom": 182}]}, "ground_state": {"method": "r²SCAN", "program": "dft", "energy_above_hull_meV_per_atom": 3}, "notes_on_the_results": {"notes": ["By their coarse meshes of k-points, the list's energies can be several meV off.", "The polarisation is averaged over about 0.1 eV, and is negative since it favours the minority spin.", "This is the lowest state found from 19 collinear starts. The list's distances and energies, per Fe or Co atom, are from rougher runs with fewer k-points, on the structure relaxed from parallel spins. With the two compared states relaxed and with the full k-points, the best other state lies 163 meV per Fe or Co atom higher. The list leaves out further states, from +267 up."]}}